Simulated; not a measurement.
{"formula": "Sn3VBr8", "space_group": "R-3m", "property": "magnetocrystalline anisotropy and orbital moments", "method": {"name": "r²SCAN with spin–orbit coupling, in the projected form, by second variation", "program": "dft", "known_error": "On insulators with first-row d³ or high-spin d⁵ ions in our tests, it missed the measured anisotropy by up to 0.35 meV per magnetic atom. On eight of those in the DFT code, second variation missed by up to 0.13 meV, which was half of that crystal's measured value, and gave the wrong sign for one with a tiny anisotropy. r²SCAN has no unique form for spins that can tilt. On 60 random magnets with small cells, in the DFT code but with older PAW data and coarser k-meshes, the spin–orbit part in its multicollinear form, which we trust less, differed from the projected form's by a median of 21%, and had the other sign for 6. In the projected form, second variation came within 10% of self-consistent runs for 56 of the 58 of those that had both."}, "notes": ["Spin–orbit coupling is added to the collinear state by second variation. In r²SCAN the spin moments within atomic spheres are V ±2.60 μB. This calculation leaves out the U, so its moments and gap differ from the ground state's. Without spin–orbit coupling, and on a rough k-mesh, the gap is about 1.7 eV.", "The anisotropy is for 0 K, and includes the dipolar energy. We haven't tested the orbital moments against measurements.", "The remaining notes are on the crystal's structure and ground state.", "In our tests on five chlorides and bromides, the gap in r²SCAN with a U was up to 1.5 eV too narrow.", "r²SCAN+U+rVV10 can choose the wrong magnetic order, or give one to a crystal that really has none."], "structure": {"cell": {"a": 8.4, "c": 18.975}, "sites": [["Sn", "9d", 0.5, 0, 0.5], ["V", "3b", 0, 0, 0.5], ["Br", "6c", 0, 0, 0.2562], ["Br", "18h", 0.1505, 0.8495, 0.5825]], "relaxed_in": "r²SCAN+U+rVV10 (U = 1 eV on V)", "starting_structure": "a calculated one from the Alexandria database"}, "values": {"anisotropy_constant_MJ_per_m3": 0.009, "anisotropy_energy_meV_per_magnetic_atom": 0.022, "easy_axis": "[0.35 0.69 1]", "hard_axis": "a", "direction_is_clear_of_the_known_error": false, "orbital_moments_μB": {"spins along [0.35 0.69 1]": {"V": -0.009}, "spins along [0.50 1 −0.10]": {"V": -0.009}}}, "ground_state": {"method": "r²SCAN+U+rVV10", "program": "dft", "energy_above_hull_meV_per_atom": 57, "magnetic_order": "antiferromagnetic"}, "notes_on_the_results": {"notes": ["In the calculated order, spins are opposed in 2/3 of the V–V pairs at 7.97 Å and in 2/3 at 8.40 Å. The real crystal's pattern can be another.", "The easiest direction comes out as [0.35 0.69 1]. Spins along [0.50 1 −0.10] cost 0.0217 meV per magnetic atom more, and along a, the hardest, 0.0294. The barrier between the first two is K = 0.0090 MJ/m³, to within about 0.0001 from the k-points and their smearing. K is less than semilocal functionals usually miss by in an insulator, so which direction is easier isn't settled. The order has less symmetry than the crystal, and this is for the domain whose spins are reversed by the shortest step along [211] and kept by that along [1 2 −1].", "In meV per magnetic atom, the energy along [0.50 1 −0.10] less that along [0.35 0.69 1] is made of +0.0229 from spin–orbit coupling in second variation and −0.0012 from the dipolar fields between the atoms (without a sample's shape). Half the change in each element's spin–orbit energy is Sn +0.0085, V +0.0088, Br +0.0090. That splits what two elements cause together equally between them, and would add up to the first part if second order were exact.", "Orbital moments are means over a site's atoms, projected on orthogonalised (Löwdin) atomic orbitals, in second variation, and positive where parallel to the atom's spin.", "The dipolar part is summed over the spin density of the run without spin–orbit coupling. It leaves out each atom's field on itself, taking an atom to be all the points that lie nearest to it. With touching spheres as the atoms, it would be −0.0014 meV per magnetic atom, in place of −0.0012.", "In its projected form, r²SCAN sees the spin density only along the direction that is being tested, so a tilt of the spins away from that direction has no exchange field.", "The finest k-mesh has 96 points, with a smearing of 0.05 eV. The directions are compared by their free energies at that smearing. The PAW data and the cutoff, of 429 eV, are the defaults of the DFT code.", "The remaining notes are on the crystal's structure and ground state.", "The spins lie 8.0 Å or more apart and hardly couple, so they would be paramagnetic at all but the lowest temperatures."]}, "run_times": {"this_property": ["r²SCAN single point (24 atoms, 12 k-points, spin-polarised): 10 s on 8 vCPUs (Intel Xeon).", "NumPy and SciPy, dipolar sum over the spin density: 11 s on 8 vCPUs (Intel Xeon).", "r²SCAN single point with force-theorem magnetic anisotropy, continued from the converged state, 2 runs (24 atoms, 12 k-points, spin-polarised): 29 s and 76 s (96-point k-mesh for the non-self-consistent bands) on 8 vCPUs (Intel Xeon).", "Together these used 17 vCPU-minutes."]}}